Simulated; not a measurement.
{"formula": "Rb2Au2TiS4", "space_group": "P4_2/mcm", "property": "Bader charges", "method": {"name": "r²SCAN+rVV10, with Bader's analysis of the density", "program": "our DFT code", "known_error": "In our tests on over 100 crystals, our DFT code's and VASP's mean charges of an element differed by 0.01 e in the median, and by about 0.3 e at most, in perchlorates, where our DFT code's match a calculation with all the electrons."}, "notes": ["A Bader charge is not an oxidation state: in a salt it's usually smaller, and in an alloy it also counts how the atoms share the space.", "Our own script averages the atoms' charges, and gives any maximum of the density on a bond between two like atoms of a non-metal or metalloid to those atoms.", "The values leave out spin–orbit coupling.", "The remaining notes are on the crystal's structure and ground state.", "The gap in r²SCAN+rVV10 is typically 20 to 30% too narrow, by our tests."], "structure": {"cell": {"a": 5.861, "c": 13.062}, "sites": [["Rb", "4i", 0.2694, 0.2694, 0], ["Au", "4e", 0, 0.5, 0.25], ["Ti", "2b", 0, 0, 0.25], ["S", "8o", 0.2211, 0.2211, 0.3569]], "relaxed_in": "r²SCAN+rVV10", "starting_structure": "a calculated one from the Open Quantum Materials Database"}, "values": {"mean_charges_e": {"Rb": 0.83, "Au": 0.03, "Ti": 1.72, "S": -0.86}, "mean_basin_volumes_Å3": {"Rb": 26.7, "Au": 24.8, "Ti": 9.5, "S": 27.9}}, "ground_state": {"method": "r²SCAN+rVV10", "program": "our DFT code", "energy_above_hull_meV_per_atom": 44, "magnetic_order": "none"}, "run_times": {"this_property": ["Our DFT code, r²SCAN+rVV10 single point with Bader charges (18 atoms, 100 k-points): 39 s on 4 vCPUs (Intel Xeon)."]}}